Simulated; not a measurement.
{"formula": "V2O3F3", "space_group": "P1", "property": "effective masses", "method": {"name": "r²SCAN+U without spin–orbit coupling or phonons, as the bare bands' conductivity masses, averaged over each edge's carriers at 300 K", "program": "The DFT code and BoltzTraP2 26.3.1"}, "notes": ["A carrier's mass is the harmonic mean over directions.", "The distance to the next band is the least at one k-point, among the states within 0.1 eV of the edge.", "The moments are held in their order, which a real crystal may have lost at 300 K. Another order, even of nearly the same energy, can halve or double a heavy mass.", "Values are capped at 50 mₑ. A heavier mass is only rough, and the interpolation's noise can make it far too light.", "These masses can depend strongly on the U, and with the same U two codes differed by a quarter in one of our tests. Real carriers in such a crystal may hop as small polarons, which are left out.", "The remaining notes are on the crystal's structure and ground state.", "r²SCAN+U can choose the wrong magnetic order, or give one to a crystal that really has none.", "A U can give moments to a compound with one d electron that really has none, as it does the metal SrVO₃, and VO₂, whose ions really pair."], "caution": "Some of these results are doubtful; see the notes after them.", "values": {"electron_mass_mₑ": 4.2, "electron_masses_by_direction_mₑ": {"along a": 1.4, "at 10° from [111]": "over 50", "at 20° from the normal to the ac plane": "over 50"}, "electron_density_of_states_mass_mₑ": 6.7, "effective_density_of_conduction_states_at_300_K_per_cm3": 4.3e+20, "distance_to_the_next_conduction_band_of_its_spin_eV": 0.19, "hole_mass_mₑ": "over 50", "hole_masses_by_direction_mₑ": {"at 19° from a": 29, "at 18° from [111]": "over 50", "at 35° from the normal to the ac plane": "over 50"}, "hole_density_of_states_mass_mₑ": 20, "effective_density_of_valence_states_at_300_K_per_cm3": 2.2e+21, "distance_to_the_next_valence_band_of_its_spin_eV": 0.01}, "structure": {"cell": {"a": 5.115, "b": 5.159, "c": 12.969, "alpha": 90.03, "beta": 90.36, "gamma": 119.58}, "sites": [["V", "1a", 0, 0, 0], ["V", "1a", 0.0187, 0.002, 0.4947], ["V", "1a", 0.3248, 0.6355, 0.8377], ["V", "1a", 0.3983, 0.6667, 0.3248], ["V", "1a", 0.7056, 0.3033, 0.655], ["V", "1a", 0.7373, 0.3437, 0.172], ["O", "1a", 0.0195, 0.4374, 0.2545], ["O", "1a", 0.0618, 0.5898, 0.7571], ["O", "1a", 0.1563, 0.3508, 0.9184], ["O", "1a", 0.3949, 0.1112, 0.5905], ["O", "1a", 0.5962, 0.5869, 0.246], ["O", "1a", 0.7295, 0.9159, 0.4186], ["O", "1a", 0.7409, 0.7885, 0.9186], ["O", "1a", 0.8172, 0.0989, 0.0829], ["O", "1a", 0.9518, 0.2473, 0.5897], ["F", "1a", 0.1527, 0.758, 0.4256], ["F", "1a", 0.3123, 0.9247, 0.9209], ["F", "1a", 0.311, 0.3419, 0.4198], ["F", "1a", 0.4012, 0.2574, 0.0816], ["F", "1a", 0.4422, 0.0114, 0.2521], ["F", "1a", 0.4932, 0.4619, 0.7548], ["F", "1a", 0.6331, 0.03, 0.7586], ["F", "1a", 0.8069, 0.6765, 0.5922], ["F", "1a", 0.985, 0.6836, 0.0815]], "relaxed_in": "r²SCAN+U (U = 1 eV on V)", "starting_structure": "a calculated one from the Materials Project"}, "ground_state": {"method": "r²SCAN+U", "program": "dft", "energy_above_hull_meV_per_atom": 11, "magnetic_order": "antiferromagnetic"}, "notes_on_the_results": {"notes": ["Electrons: 1.40 mₑ along a, 130 at 10° from [111] and 6700 at 20° from the normal to the ac plane, with a harmonic mean of 4.17. Their density-of-states mass, with all bands and valleys, is 6.65 mₑ. At the edge's own wavevector, the next band of its spin lies 0.33 eV higher. Among the states within 0.1 eV of the edge, that vertical distance falls to about 0.19 eV.", "Holes: 28.9 mₑ at 19° from a, 140 at 18° from [111] and 330 at 35° from the normal to the ac plane, with a harmonic mean of 67. Their density-of-states mass, with all bands and valleys, is 19.7 mₑ. At the edge's own wavevector, the next band of its spin lies 0.05 eV lower. Among the states within 0.1 eV of the edge, that vertical distance falls to about 0.01 eV.", "The gap of these bands, 1.41 eV, is well under HSE06's, 2.82, but HSE06 can overstate the gaps of such compounds, so either may be the nearer.", "The magnetic cell is twice as large as the crystal's primitive cell. That folds the bands, so the next band can be the same one, brought from another wavevector.", "The remaining notes are on the crystal's structure and ground state.", "Another structure of this formula, one built by analogy in space group P-1, is large and not calculated here, and lies about 6 meV per atom below the crystal by learned potentials' estimate. The estimate rests on a structure that a learned potential relaxed, and DFT didn't."], "on_the_method": {"known_error": "We have no test on magnets or on bands as narrow as its electrons' and holes', whose masses depend strongly on the functional and the U, and whose real carriers often hop as small polarons."}}, "run_times": {"this_property": ["r²SCAN+U single point with band energies, 5 runs (48 atoms, 80 k-points, spin-polarised): from 94 s (bands at 2 k-points) to 8.3 min (bands at 320 k-points) on 16 vCPUs (AMD EPYC), summing to 25 min.", "BoltzTraP2, band interpolation and Boltzmann transport (48 atoms, 16 bands, 237 irreducible k-points): 4 s on 4 vCPUs (AMD EPYC).", "Together these used 6.7 vCPU-hours."]}}